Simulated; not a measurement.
{"formula": "Sb3O4F", "space_group": "P2_1/c", "property": "band gap under pressure", "method": {"name": "r²SCAN, from cells of slightly less and more volume with the shape and atoms relaxed, at 0 K", "program": "dft", "known_error": "In our tests of r²SCAN on nine mostly stiff crystals without moments, the gap's dE/d ln V was on average 1.0 eV from the measured one and its dE/dP 7 meV per GPa, though a soft crystal's error per GPa can be many times that."}, "notes": ["The slopes leave out spin–orbit coupling, which can change them.", "The remaining notes are on the crystal's structure and ground state.", "The gap in r²SCAN is typically 20 to 30% too narrow, by our tests."], "caution": "Some of these results are doubtful; see the notes after them.", "structure": {"cell": {"a": 5.657, "b": 4.788, "c": 20.553, "beta": 94.27}, "sites": [["Sb", "4e", 0.1825, 0.0715, 0.0811], ["Sb", "4e", 0.2092, 0.0587, 0.7348], ["Sb", "4e", 0.3102, 0.5186, 0.9282], ["O", "4e", 0.1045, 0.1231, 0.6423], ["O", "4e", 0.0937, 0.6689, 0.7301], ["O", "4e", 0.1173, 0.6968, 0.4689], ["O", "4e", 0.3775, 0.1685, 0.5297], ["F", "4e", 0.3972, 0.6819, 0.3613]], "relaxed_in": "r²SCAN", "starting_structure": "a calculated one from the Materials Cloud three-dimensional crystals database, as copied in the data set Massive Atomic Diversity"}, "values": {"gap_slope_with_pressure_meV_per_GPa": null, "gap_slope_with_log_volume_eV": null, "least_direct_gap_slope_with_log_volume_eV": null, "hydrostatic_bulk_modulus_GPa": 22.8}, "ground_state": {"method": "r²SCAN", "program": "dft", "energy_above_hull_meV_per_atom": 0, "band_gap_eV": 3.33, "band_gap_with_spin_orbit_eV": 3.3, "magnetic_order": "none"}, "notes_on_the_results": {"notes": ["With 2% less and more volume (steps of 0.02 in ln V), and the shape and atoms relaxed, the pressure changes by +0.49 and −0.42 GPa, which is a bulk modulus of 22.8 GPa. Each 1% of volume changes a by 0.20%, b by 0.49% and c by 0.29%, and the angles too.", "The r²SCAN gap changes by −47 meV when squeezed and by +23 meV when stretched. Those make no single slope. The squeezed side alone gives a dE/d ln V of 2.37 eV and the stretched side 1.14, and neither counts as a result.", "The least direct gap changes by −47 meV when squeezed and by +23 meV when stretched. Those make no single slope. The squeezed side alone gives a dE/d ln V of 2.37 eV and the stretched side 1.14, and neither counts as a result."]}, "run_times": {"this_property": ["r²SCAN relaxation in a fixed cell, 7 runs (32 atoms, 84 k-points): from 38 s (4 steps) to 77 s (7 steps) on 16 vCPUs (AMD EPYC), summing to 6.9 min.", "r²SCAN single point with band energies, 3 runs (32 atoms, 16 k-points): from 14 s to 17 s (both of those: bands at 25 k-points) on 16 vCPUs (AMD EPYC), summing to 47 s.", "Together these used 2.0 vCPU-hours."]}}